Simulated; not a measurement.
{"series": "Cr on C's site in different crystals, at a charge of 0, as a scatterer of heat", "what_changes": "the host, in order of its own conductivity", "about": "These values are gathered from the members' own records, and the series may have further members that aren't given here. A pair of members is compared in the methods that have both. The methods disagree on it if two put it in opposite orders, each by more than any stated margin, and it's otherwise too close to tell if one is within that margin. Signs are counted likewise. A percentage is null where the mean size is within the margin. Agreement between methods doesn't show that they're right.", "quantities": [{"quantity": "the thermal resistivity that 1e20 defects per cm³ add at 300 K, in m K/kW", "methods_and_checks": ["Each value is from VASP's force constants in that method, our T-matrix for one defect, and phono3py's Boltzmann equation, with our own sum over the three lowest branches. HSE06 and PBEsol take part of their force constants from r²SCAN, so the three aren't independent. Scattering by free carriers is left out, and for dopants that give them the measured added resistivity is typically four times r²SCAN's. For other impurities r²SCAN's is typically off by a factor of 1.6, either way. Both missed our pass mark of 1.5. Defects nearly always lower the conductivity, so the tally of signs says little here."], "members": [{"member": "4H-SiC", "note": "It's at 2a (0, 0, 0.1874). In r²SCAN the guest has moved 1.1 Å off the site of the C that it replaces, so it isn't a plain substitution, and is more like an interstitial beside a vacancy.", "r²SCAN": 4.28, "HSE06": 4.41, "PBEsol": 4.7}, {"member": "diamond", "r²SCAN": 1.43, "HSE06": 1.31, "PBEsol": 1.43}], "agreement": {"all methods": {"on_each_member's_sign": {"agree": 2, "disagree": 0}, "on_each_pair's_order": {"agree": 1, "disagree": 0}}, "HSE06 against r²SCAN": {"on_each_member's_sign": {"agree": 2, "disagree": 0}, "on_each_pair's_order": {"agree": 1, "disagree": 0}, "mean_difference": 0.005, "mean_absolute_difference_as_percent_of_the_mean_size": 4.4, "mean_absolute_difference_in_changes_between_members_as_percent_of_their_mean_size": 8.8}, "PBEsol against r²SCAN": {"on_each_member's_sign": {"agree": 2, "disagree": 0}, "on_each_pair's_order": {"agree": 1, "disagree": 0}, "mean_difference": 0.21, "mean_absolute_difference_as_percent_of_the_mean_size": 7.4, "mean_absolute_difference_in_changes_between_members_as_percent_of_their_mean_size": 14.7}}}, {"quantity": "the fall in the conductivity, as a mean over directions, at 300 K with 1e20 defects per cm³, in per cent", "methods_and_checks": ["Each value is from VASP's force constants in that method, our T-matrix for one defect, and phono3py's Boltzmann equation, with our own sum over the three lowest branches. HSE06 and PBEsol take part of their force constants from r²SCAN, so the three aren't independent. Scattering by free carriers is left out, and for dopants that give them the measured added resistivity is typically four times r²SCAN's. For other impurities r²SCAN's is typically off by a factor of 1.6, either way. Both missed our pass mark of 1.5. Defects nearly always lower the conductivity, so the tally of signs says little here."], "members": [{"member": "4H-SiC", "note": "It's at 2a (0, 0, 0.1874). In r²SCAN the guest has moved 1.1 Å off the site of the C that it replaces, so it isn't a plain substitution, and is more like an interstitial beside a vacancy.", "r²SCAN": 63.8, "HSE06": 66.7, "PBEsol": 66.1}, {"member": "diamond", "r²SCAN": 76.3, "HSE06": 76.8, "PBEsol": 76.0}], "agreement": {"margin": 1.0, "all methods": {"on_each_member's_sign": {"agree": 2, "disagree": 0}, "on_each_pair's_order": {"agree": 1, "disagree": 0}}, "HSE06 against r²SCAN": {"on_each_member's_sign": {"agree": 2, "disagree": 0}, "on_each_pair's_order": {"agree": 1, "disagree": 0}, "mean_difference": 1.7, "mean_absolute_difference_as_percent_of_the_mean_size": 2.4, "mean_absolute_difference_in_changes_between_members_as_percent_of_their_mean_size": 19.2}, "PBEsol against r²SCAN": {"on_each_member's_sign": {"agree": 2, "disagree": 0}, "on_each_pair's_order": {"agree": 1, "disagree": 0}, "mean_difference": 1.0, "mean_absolute_difference_as_percent_of_the_mean_size": 1.9, "mean_absolute_difference_in_changes_between_members_as_percent_of_their_mean_size": 20.8}}}, {"quantity": "the guest's mean stiffness against being moved alone, as a change in per cent from that of the atom that it replaces", "methods_and_checks": ["Each value is from VASP's force constants in that method, our T-matrix for one defect, and phono3py's Boltzmann equation, with our own sum over the three lowest branches. HSE06 and PBEsol take part of their force constants from r²SCAN, so the three aren't independent. Scattering by free carriers is left out, and for dopants that give them the measured added resistivity is typically four times r²SCAN's. For other impurities r²SCAN's is typically off by a factor of 1.6, either way. Both missed our pass mark of 1.5."], "members": [{"member": "4H-SiC", "note": "It's at 2a (0, 0, 0.1874). In r²SCAN the guest has moved 1.1 Å off the site of the C that it replaces, so it isn't a plain substitution, and is more like an interstitial beside a vacancy.", "r²SCAN": -11.0, "HSE06": -14.0, "PBEsol": -11.0}, {"member": "diamond", "r²SCAN": -17.0, "HSE06": -22.0, "PBEsol": -20.0}], "agreement": {"margin": 2.0, "all methods": {"on_each_member's_sign": {"agree": 2, "disagree": 0}, "on_each_pair's_order": {"agree": 1, "disagree": 0}}, "HSE06 against r²SCAN": {"on_each_member's_sign": {"agree": 2, "disagree": 0}, "on_each_pair's_order": {"agree": 1, "disagree": 0}, "mean_difference": -4.0, "mean_absolute_difference_as_percent_of_the_mean_size": 28.6, "mean_absolute_difference_in_changes_between_members_as_percent_of_their_mean_size": 33.3}, "PBEsol against r²SCAN": {"on_each_member's_sign": {"agree": 2, "disagree": 0}, "on_each_pair's_order": {"agree": 1, "disagree": 0}, "mean_difference": -1.5, "mean_absolute_difference_as_percent_of_the_mean_size": 10.7, "mean_absolute_difference_in_changes_between_members_as_percent_of_their_mean_size": 50.0}}}]}